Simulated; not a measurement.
{"formula": "RbCuAuBr6", "space_group": "P1", "property": "effective masses", "method": {"name": "r²SCAN+rVV10 without spin–orbit coupling or phonons, as the bare bands' conductivity masses, averaged over each edge's carriers at 300 K", "program": "The DFT code and BoltzTraP2 26.3.1"}, "notes": ["A carrier's mass is the harmonic mean over directions.", "The distance to the next band is the least at one k-point, among the states within 0.1 eV of the edge.", "A density-of-states mass is that of one band with both spins which would hold as many carriers.", "Spin–orbit coupling on its heavy atoms can change the masses markedly.", "The moments are held in their order, which a real crystal may have lost at 300 K. Another order, even of nearly the same energy, can halve or double a heavy mass.", "Coordinates of k are in the reciprocal axes of the conventional cell.", "The remaining notes are on the crystal's structure and ground state.", "r²SCAN binds monovalent Cu in halides too weakly against divalent Cu and the metal, by 0.3 to 0.5 eV for each Cu atom in our tests against measurement. So it makes the real CuCl, CuBr and CuI unstable, and halides with less Cu too stable.", "Without a U, the gap in r²SCAN+rVV10 of a compound with moments on an open d shell can be several times too narrow.", "r²SCAN+rVV10 can choose the wrong magnetic order, or give one to a crystal that really has none."], "caution": "Some of these results are doubtful; see the notes after them.", "values": {"electron_mass_mₑ": 11, "electron_masses_by_direction_mₑ": {"at 27° from [111]": 7.7, "at 11° from [1−1−1]": 10, "at 6° from [01−1]": 20}, "electron_density_of_states_mass_mₑ": 6.5, "effective_density_of_conduction_states_at_300_K_per_cm3": 4.2e+20, "conduction_bottom_at": "near k = (−0.09, 0.31, 0.01)", "distance_to_the_next_conduction_band_of_its_spin_eV": 0.3, "distance_to_the_conduction_bottom_of_the_other_spin_eV": 0.34, "hole_mass_mₑ": 5.2, "hole_masses_by_direction_mₑ": {"at 6° from [10−1]": 2.9, "at 8° from the normal to the ac plane": 7.9, "at 25° from [101]": 9.9}, "hole_density_of_states_mass_mₑ": 4.4, "effective_density_of_valence_states_at_300_K_per_cm3": 2.3e+20, "valence_top_at": "near k = (−0.61, 0.35, 0.39)", "distance_to_the_next_valence_band_of_its_spin_eV": 0.18, "distance_to_the_valence_top_of_the_other_spin_eV": 0.14}, "structure": {"cell": {"a": 5.916, "b": 6.232, "c": 8.279, "alpha": 92.19, "beta": 92.99, "gamma": 111.55}, "sites": [["Rb", "1a", 0, 0, 0], ["Cu", "1a", 0.7678, 0.4524, 0.2468], ["Au", "1a", 0.4311, 0.5251, 0.5676], ["Br", "1a", 0.1793, 0.5972, 0.1874], ["Br", "1a", 0.4299, 0.1937, 0.3866], ["Br", "1a", 0.46, 0.8517, 0.7498], ["Br", "1a", 0.6076, 0.3296, -0.0209], ["Br", "1a", 0.8264, 0.7478, 0.4605], ["Br", "1a", 1.0351, 0.306, 0.6604]], "relaxed_in": "r²SCAN+rVV10", "starting_structure": "a calculated one from the Alexandria database"}, "ground_state": {"method": "r²SCAN+rVV10", "program": "dft", "energy_above_hull_meV_per_atom": 71, "magnetic_order": "ferromagnetic", "kind_of_order_is_decided_in_this_method": false}, "notes_on_the_results": {"notes": ["HSE06 puts the conduction bottom near k = (0.45, 0.16, −0.33), so the electrons' masses may differ from these.", "The gap of these bands, 0.78 eV, is well under HSE06's, 1.87, but HSE06 can overstate the gaps of such compounds, so either may be the nearer.", "The remaining notes are on the crystal's structure and ground state.", "The crystal's relaxation moved far from the starting structure.", "The magnetic order is undecided, since the lowest states are too close to rank with confidence.", "The gap depends on the order: in r²SCAN+rVV10 and on the same k-points, another state, with opposed spins and no net moment, has a gap that is 0.06 eV wider."], "on_the_method": {"known_error": "We have no test on magnets or on bands as narrow as its electrons' and holes', whose masses depend strongly on the functional, and whose real carriers often hop as small polarons."}}, "run_times": {"this_property": ["r²SCAN+rVV10 single point with band energies, 6 runs (9 atoms, 168 k-points, spin-polarised): from 27 s (bands at 288 k-points) to 54 s (bands at 320 k-points) on 16 vCPUs, summing to 4.1 min.", "BoltzTraP2, band interpolation and Boltzmann transport (9 atoms, 9 bands, 617 irreducible k-points): 11 s on 4 vCPUs (Intel Xeon).", "Together these used 66 vCPU-minutes."]}}